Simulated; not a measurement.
{"material": "amorphous Ge₃₄As₃₀Te₂₂Se₁₄", "nominal_atomic_percent": {"As": 30.0, "Ge": 34.0, "Se": 14.0, "Te": 22.0}, "how_its_cells_were_made": "A learned potential (a NEP) cooled 6 melts of about 100 atoms (starting temperature 1200 K) at 0.7 K/ps, under 0.3 GPa, and another, PET-MAD, annealed them. VASP, in r²SCAN+rVV10 without spin, then relaxed each glass's atoms and volume at 0 K. The melts were cooled under a load, which was chosen to bring six trial glasses near their measured densities. So fast a quench leaves more disorder than a real glass has, and the composition may really crystallise or unmix.", "cell": "Number 5 of 6. One cell's values scatter about the glass's.", "atoms_in_the_cell": {"As": 30, "Ge": 34, "Se": 14, "Te": 22}, "structure": {"method": "A learned potential's quench, last relaxed in r²SCAN+rVV10 by our DFT code.", "cubic_cell_side_angstrom": 14.112, "positions_angstrom": {"As": [[2.58, 11.03, 9.36], [1.76, 6.28, 0.94], [10.75, 10.37, 5.82], [11.75, 2.72, 8.4], [11.96, 0.13, 2.05], [1.55, 4.7, 13.0], [11.62, 10.39, 2.49], [5.63, 10.97, 11.83], [2.39, 9.47, 12.56], [8.87, 9.15, 6.74], [12.4, 0.17, 5.8], [11.92, 8.74, 4.32], [8.44, 8.08, 12.18], [9.76, 11.44, 3.84], [13.65, 13.25, 9.34], [2.45, 2.59, 13.84], [0.37, 7.97, 12.46], [2.47, 3.98, 3.88], [5.49, 10.66, 8.12], [6.99, 11.1, 6.1], [3.62, 5.44, 2.36], [2.07, 11.85, 7.1], [12.55, 2.56, 4.97], [11.43, 2.46, 2.72], [10.17, 9.06, 8.8], [3.35, 8.32, 6.73], [12.42, 8.92, 11.27], [1.82, 13.48, 11.93], [7.06, 11.56, 9.88], [0.63, 11.64, 10.79]], "Ge": [[14.08, 12.78, 0.91], [6.34, 4.21, 4.73], [8.69, 0.8, 4.64], [1.87, 3.43, 7.87], [6.99, 5.0, 2.4], [7.08, 6.79, 0.44], [2.62, 14.11, 7.71], [4.29, 13.1, 12.23], [10.69, 3.54, 6.34], [10.83, 7.33, 12.43], [8.06, 9.25, 10.04], [10.87, 0.51, 7.76], [1.75, 8.88, 8.52], [4.4, 2.59, 5.14], [13.66, 11.81, 7.15], [2.92, 5.93, 5.93], [13.27, 4.01, 13.2], [6.43, 10.34, 2.03], [10.75, 13.61, 4.14], [10.32, 1.71, 13.25], [4.34, 11.82, 1.74], [3.46, 7.55, 13.75], [4.32, 3.98, 0.49], [2.54, 0.81, 10.07], [5.4, 12.85, 5.23], [7.57, 3.73, 12.71], [10.23, 3.53, 10.14], [1.47, 2.64, 2.03], [9.17, 10.02, 13.46], [10.51, 6.6, 8.74], [8.61, 3.23, 4.97], [11.45, 5.02, 11.76], [14.0, 9.83, 5.29], [8.71, 7.19, 5.0]], "Se": [[6.8, 6.09, 6.13], [4.58, 13.8, 0.41], [1.36, 1.57, 6.45], [13.58, 9.29, 7.87], [4.97, 0.06, 7.25], [5.17, 8.22, 1.32], [9.8, 3.98, 13.83], [6.63, 0.08, 3.62], [12.6, 5.95, 9.72], [13.68, 11.49, 3.02], [8.66, 5.17, 9.37], [0.77, 5.31, 7.05], [1.26, 2.83, 10.1], [3.43, 12.45, 3.87]], "Te": [[5.98, 9.3, 4.47], [8.86, 8.82, 1.74], [4.97, 5.67, 12.6], [4.39, 3.9, 7.62], [11.09, 12.98, 9.8], [11.27, 7.3, 0.88], [2.12, 10.52, 0.93], [1.88, 8.18, 4.55], [9.42, 0.11, 0.94], [11.12, 6.13, 6.22], [11.62, 10.88, 12.84], [8.33, 0.37, 7.22], [5.97, 8.18, 8.88], [1.76, 7.06, 10.41], [6.55, 2.68, 0.98], [7.55, 12.06, 13.3], [0.76, 0.34, 2.91], [4.98, 1.18, 10.96], [9.52, 4.87, 3.12], [8.7, 1.57, 11.15], [12.86, 1.48, 12.57], [13.28, 4.15, 1.77]]}}, "density": {"method": "The volume that VASP's r²SCAN+rVV10 gave after the learned potential's quench.", "known_error": "It was about 4% under the measured density in 32 chalcogenide glasses and films.", "g_per_cm3": 5.1}, "thermal_conductivity": {"method": "Calculated by the harmonic theory of Allen and Feldman, in r²SCAN+rVV10 without spin, by our plane-wave PAW DFT code. That relaxed the cell's atoms again at its volume, to 0.003 eV/Å, and found its force constants by perturbation theory, at 300 eV and Γ. They were interpolated to 4×4×4 wavevectors. The long-ranged forces of the Born charges are left out in this cell, where the filled and empty levels at that k-point, which may be a defect's, lie within 0.5 eV, and the levels there are smeared by 0.05 eV. A mode's diffusivity sums its couplings to the others by the heat flux, and we gave that sum's delta function a Gaussian's standard deviation of 0.41 meV, which is four spacings of the lower half of the modes. The modes have Bose–Einstein statistics, and the structure is frozen at every temperature. Anharmonicity, the long free paths of sound waves, any electrons' heat and a film's interfaces are left out.", "known_error": "It usually reads low, and it failed its check on changes. For about 35 chalcogenide glasses and films at room temperature, it gave a median of about 0.75 of the measured value, and 0.6 to 1.15 for eight in ten. Most bulk selenides read about 0.7, as did Ge₂Sb₂Te₅, the best-measured film, while one laboratory's films and two Te-rich glasses mostly read high. It followed the changes among bulk Ge–Ga–Se glasses, but among like tellurides it did worse than assuming none. Other temperatures are unchecked, and many such glasses soften or crystallise below 600 K.", "at_300_k_w_per_m_k": 0.169, "along_x_y_and_z_at_300_k_w_per_m_k": [0.166, 0.171, 0.17], "by_temperature_w_per_m_k": {"100 K": 0.153, "150 K": 0.163, "200 K": 0.166, "250 K": 0.168, "300 K": 0.169, "400 K": 0.17, "500 K": 0.171, "600 K": 0.171}}, "run_times": ["r²SCAN+rVV10 relaxation, perturbation theory and Allen–Feldman sums in our DFT code (100 atoms): 982 s on 16 vCPUs (AMD EPYC)."]}